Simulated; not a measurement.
{"formula": "C5H10BrN3O", "space_group": "P-1", "property": "Bader charges", "method": {"name": "r²SCAN+rVV10, with Bader's analysis of the density", "program": "our DFT code", "known_error": "In our tests on over 100 crystals, our DFT code's and VASP's mean charges of an element differed by 0.01 e in the median, and by about 0.3 e at most, in perchlorates, where our DFT code's match a calculation with all the electrons."}, "notes": ["Sites are numbered by element in the order of the structure's list, and are given only where an element's atoms differ by 0.05 e or more.", "A Bader charge is not an oxidation state: in a salt it's usually smaller, and in an alloy it also counts how the atoms share the space.", "Our own script averages the atoms' charges, and gives any maximum of the density on a bond between two like atoms of a non-metal or metalloid to those atoms.", "The remaining notes are on the crystal's structure and ground state.", "In a crystal of molecules, the gap in r²SCAN+rVV10 was typically 35 to 45% narrower than by G₀W₀ in our tests."], "caution": "The crystal's structure or ground state is in some doubt; see the notes after the results.", "values": {"mean_charges_e": {"C": 0.43, "H": 0.38, "O": -1.22, "N": -1.32, "Br": -0.73}, "charges_of_unlike_sites_e": {"C1": 0.03, "C2": 1.05, "C3": 0.03, "C4": -0.03, "C5": 1.05, "H1": 0.08, "H2": 0.47, "H3": 0.46, "H4": 0.07, "H5": 0.08, "H6": 0.58, "H7": 0.47, "H8": 0.59, "H9": 0.52, "H10": 0.46}, "mean_basin_volumes_Å3": {"C": 9.2, "H": 4.0, "O": 20.7, "N": 15.9, "Br": 38.8}}, "structure": {"cell": {"a": 8.177, "b": 6.759, "c": 7.99, "alpha": 98.63, "beta": 109.53, "gamma": 104.78}, "sites": [["C", "2i", -0.0113, 0.2104, 0.308], ["C", "2i", -0.0179, 0.2698, 0.6589], ["C", "2i", 0.1819, 0.7917, 0.4948], ["C", "2i", 0.175, 0.8207, 0.6675], ["C", "2i", 0.152, 0.2747, 0.4631], ["H", "2i", 0.0067, 0.8182, 0.8269], ["H", "2i", 0.1221, 0.7054, 0.1452], ["H", "2i", 0.1161, 0.3642, 0.9385], ["H", "2i", 0.3098, 0.8171, 0.4758], ["H", "2i", 0.3021, 0.8706, 0.7876], ["H", "2i", 0.353, 1.0196, 0.1147], ["H", "2i", 0.2623, 0.3433, 0.7443], ["H", "2i", 0.414, 0.2308, 0.0658], ["H", "2i", 0.3286, 0.2721, 0.3345], ["H", "2i", 0.4277, 0.3348, 0.5745], ["O", "2i", 0.3333, 0.1561, 0.1183], ["N", "2i", -0.0073, 0.2941, 0.8321], ["N", "2i", 0.1422, 0.3018, 0.6323], ["N", "2i", 0.3187, 0.3166, 0.4581], ["Br", "2i", 0.4027, 0.6876, 0.1139]], "relaxed_in": "r²SCAN+rVV10", "starting_structure": "a measured one from the Crystallography Open Database"}, "ground_state": {"method": "r²SCAN+rVV10", "program": "our DFT code", "energy_above_hull_meV_per_atom": 110, "magnetic_order": "none"}, "notes_on_the_results": {"notes": ["The remaining notes are on the crystal's structure and ground state.", "The crystal's relaxation moved far from the starting structure.", "Its cell's a ends 15% longer than in the measured structure from which it began, which is beyond the usual error."]}, "run_times": {"this_property": ["Our DFT code, r²SCAN+rVV10 single point with Bader charges (40 atoms, 112 k-points): 26 s on 16 vCPUs (AMD EPYC)."]}}